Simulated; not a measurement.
{"material": "Ta(110) on TaN-ended Ta₂N(−12−11) (ε-Fe₂N structure)", "family": "metal films on conducting carbides and nitrides", "design": {"metal": "Ta(110)", "substrate": "Ta2N(-12-11):TaN"}, "interface": "Ta(110) on TaN-ended Ta₂N(−12−11) (ε-Fe₂N structure)", "metal_structure": "bcc", "model": "A clean film on a clean face, at 0 K. It is strained to a common cell with at least six of its atoms to a layer, and never to a smaller one or a multiple of that, even where the two lattices match, so it usually meets the face at many different sites. The work of adhesion is the work to part them, or twice the metal's surface energy if that is less. The contact angle follows from it by the Young–Dupré equation.", "method": "r²SCAN+rVV10 with PAW at 450 eV, in the DFT code. The learned potential PET-MAD searched for the face's reconstruction and the film's placing, and DFT relaxed the lowest that it found, with the ceramic's lower half held and the film's outer layers rigid. There is no dipole correction. Each material's crystal and surface energy, and an insulator's band edges, were calculated once beforehand, and aren't among this design's timed runs.", "check_against_measurements": {"summary": "The work of adhesion was compared with published wetting, mostly read at second hand (Samsonov 1980, Xiao 1996, Nicholas 1998, Frage 2002, and others). Nearly all is of liquid drops, whose works were divided by 0.78, the median ratio of the liquids' measured tensions to the calculated surface energies. Only six pairs on these crystals were scored, too few for a verdict. Changes between Ag, Cu, Co and Ni on TiN were 0.89 J/m² off, against 1.68 for predicting none. The one change of substrate was 2.7 J/m² off, against a single doubtful angle for Co on ZrN, so the least change is supported only for a change of metal. On TiN and TiC, Ag, Cu, Co and Sn came out 0.5 to 1.2 J/m² too high. Pairs that reacted in the laboratory or were disputed were left out, though some are allowed here, such as Co on TiC. The angle was not scored, and the height is unchecked. Those six are all on the rock salt structure. Two that were found later, Cu on Mo₂C and Ag on Ti₂SnC, were missed by 0.1 and 0.2 J/m². The second was calculated to wet fully, so its value is just twice silver's surface energy. The other structures are unchecked, as are films of Sb, Bi and compounds.", "properties": {"work of adhesion": {"bar": "missed, with an error in a change of 1.30 J/m² where at most 0.45 was allowed, on 4 independent changes where 8 were needed", "least_change_taken_as_resolved": "1.5 J/m²"}}}, "warnings": ["This face's ending names its highest atoms, or an ionic crystal's highest cation, which needn't make up its whole outer plane."], "work_of_adhesion_J_per_m2": 4.5, "work_to_part_J_per_m2": 4.5, "work_to_part_before_sides_relax_J_per_m2": 5.1, "work_to_part_by_PET_MAD_J_per_m2": 4.18, "given_back_as_sides_relax_J_per_m2": {"film": 0.23, "ceramic": 0.37}, "contact_angle_degrees": 55, "metal_surface_energy_J_per_m2": 2.86, "ceramic_surface_energy_mean_of_both_faces_J_per_m2": 2.78, "first_layer_above_highest_ceramic_atom_angstrom": 2.26, "first_layer_to_nearest_ceramic_atom": {"Ta–Ta": {"least_angstrom": 2.66, "mean_angstrom": 2.8, "film_atoms": 13, "film_atoms_near_the_least": 13, "near_means_within_angstrom": 0.35}, "Ta–N": {"least_angstrom": 2.22, "mean_angstrom": 3.23, "film_atoms": 13, "film_atoms_near_the_least": 2, "near_means_within_angstrom": 0.35}}, "in_the_top_angstrom_of_a_cell_of_the_bare_face": "2 N and 6 Ta", "area_angstrom2": 102.1, "film_principal_strains": [0.0608, -0.0357], "angle_as_laid_between_film_shortest_in_plane_bond_and_face_shortest_repeat_degrees": 23.1, "k_mesh": [4, 2, 1], "crystals": ["Ta₂N is indexed in P-31m, with a = 5.279 Å, c = 4.921 Å, as DFT relaxed it. It started from the Materials Project's entry mp-1079438, which PET-MAD relaxed first."], "structure_relaxed_by_PET_MAD": {"cell_angstrom": [[7.217, 0.0, 0.0], [-2.849, 14.149, 0.0], [0.0, 0.0, 28.448]], "elements": ["Ta", "Ta", "Ta", "Ta", "Ta", "Ta", "N", "N", "N", "N", "Ta", "Ta", "Ta", "Ta", "Ta", "Ta", "N", "N", "Ta", "Ta", "Ta", "Ta", "Ta", "Ta", "N", "N", "N", "N", "Ta", "Ta", "Ta", "Ta", "Ta", "Ta", "N", "N", "Ta", "Ta", "Ta", "Ta", "Ta", "Ta", "N", "N", "N", "N", "Ta", "Ta", "Ta", "Ta", "Ta", "Ta", "N", "N", "Ta", "Ta", "Ta", "Ta", "Ta", "Ta", "N", "N", "N", "N", "Ta", "Ta", "Ta", "Ta", "Ta", "Ta", "N", "N", "Ta", "Ta", "Ta", "Ta", "Ta", "Ta", "Ta", "Ta", "Ta", "Ta", "Ta", "Ta", "Ta", "Ta", "Ta", "Ta", "Ta", "Ta", "Ta", "Ta", "Ta", "Ta", "Ta", "Ta", "Ta", "Ta", "Ta", "Ta", "Ta", "Ta", "Ta", "Ta", "Ta", "Ta", "Ta", "Ta", "Ta", "Ta", "Ta", "Ta", "Ta", "Ta", "Ta", "Ta", "Ta", "Ta", "Ta", "Ta", "Ta", "Ta", "Ta", "Ta"], "positions_angstrom": [[-1.043, 12.421, 13.56], [0.509, 5.521, 13.575], [4.038, 10.191, 13.622], [5.87, 3.222, 13.584], [2.531, 7.638, 13.578], [3.664, 0.895, 13.63], [4.054, 12.313, 13.532], [5.662, 5.352, 13.436], [0.443, 7.625, 13.531], [1.664, 0.436, 13.419], [0.31, 9.762, 13.405], [1.388, 2.666, 13.421], [1.918, 12.297, 13.353], [3.603, 5.014, 13.327], [5.529, 7.517, 13.298], [6.765, 0.297, 13.351], [3.942, 8.581, 12.274], [5.296, 1.56, 12.371], [2.414, 9.845, 11.316], [3.804, 2.763, 11.336], [4.285, 12.191, 11.307], [5.747, 5.166, 11.258], [0.506, 7.514, 11.297], [1.867, 0.421, 11.283], [0.29, 9.646, 11.16], [1.674, 2.557, 11.19], [2.162, 12.002, 11.168], [3.62, 4.898, 11.156], [1.979, 14.156, 10.958], [3.451, 7.036, 10.931], [-1.83, 9.421, 10.972], [-0.459, 2.316, 10.963], [0.061, 11.756, 10.954], [1.5, 4.674, 10.983], [-1.435, 12.963, 9.97], [0.03, 5.909, 9.962], [5.746, 7.113, 8.975], [7.17, 0.038, 8.975], [0.46, 9.472, 8.974], [1.884, 2.397, 8.974], [2.39, 11.829, 8.974], [3.814, 4.754, 8.974], [2.184, 13.968, 8.788], [3.608, 6.893, 8.788], [-1.678, 9.251, 8.788], [-0.253, 2.177, 8.788], [-1.838, 11.378, 8.619], [-0.414, 4.303, 8.619], [0.067, 13.706, 8.619], [1.492, 6.631, 8.619], [3.411, 9.024, 8.574], [4.836, 1.95, 8.574], [1.892, 10.266, 7.622], [3.317, 3.191, 7.622], [0.38, 11.506, 6.736], [1.805, 4.431, 6.736], [2.372, 13.814, 6.606], [3.796, 6.739, 6.606], [-1.487, 9.098, 6.606], [-0.062, 2.023, 6.606], [-1.685, 11.241, 6.297], [-0.261, 4.166, 6.297], [0.232, 13.583, 6.298], [1.656, 6.509, 6.298], [1.37, 8.58, 6.499], [2.795, 1.505, 6.499], [3.445, 11.113, 6.504], [4.869, 4.039, 6.504], [-1.95, 13.413, 6.347], [-0.525, 6.339, 6.347], [5.266, 7.505, 5.5], [6.69, 0.43, 5.5], [4.142, 15.489, 15.967], [6.698, 16.376, 16.086], [4.467, 18.425, 16.054], [9.094, 17.431, 16.033], [6.913, 19.619, 15.915], [4.845, 21.844, 15.766], [2.963, 24.092, 15.803], [2.279, 20.558, 15.803], [7.567, 22.935, 15.973], [5.561, 25.178, 15.858], [3.553, 27.49, 16.083], [8.225, 26.329, 15.768], [8.979, 14.192, 16.019], [3.91, 13.68, 18.27], [6.456, 14.765, 18.354], [4.315, 16.952, 18.334], [9.002, 15.861, 18.333], [6.86, 18.068, 18.316], [4.756, 20.252, 18.255], [2.671, 22.381, 18.178], [9.41, 19.174, 18.259], [7.307, 21.324, 18.253], [5.228, 23.504, 18.185], [3.161, 25.667, 18.24], [7.834, 24.576, 18.222], [5.738, 26.715, 18.273], [4.105, 15.326, 20.618], [6.661, 16.415, 20.618], [4.557, 18.591, 20.618], [9.218, 17.503, 20.618], [7.114, 19.68, 20.618], [5.01, 21.857, 20.618], [2.907, 24.034, 20.618], [2.454, 20.768, 20.618], [7.567, 22.945, 20.618], [5.463, 25.122, 20.618], [3.359, 27.299, 20.618], [8.02, 26.21, 20.618], [8.765, 14.238, 20.618], [3.878, 13.694, 22.948], [6.435, 14.782, 22.948], [4.331, 16.959, 22.948], [8.991, 15.87, 22.948], [6.888, 18.047, 22.948], [4.784, 20.224, 22.948], [2.68, 22.401, 22.948], [9.444, 19.136, 22.948], [7.34, 21.312, 22.948], [5.237, 23.489, 22.948], [3.133, 25.666, 22.948], [7.793, 24.578, 22.948], [5.689, 26.755, 22.948]]}, "structure_relaxed_by_DFT": {"cell_angstrom": [[7.217, 0.0, 0.0], [-2.849, 14.149, 0.0], [0.0, 0.0, 28.448]], "elements": ["Ta", "Ta", "Ta", "Ta", "Ta", "Ta", "N", "N", "N", "N", "Ta", "Ta", "Ta", "Ta", "Ta", "Ta", "N", "N", "Ta", "Ta", "Ta", "Ta", "Ta", "Ta", "N", "N", "N", "N", "Ta", "Ta", "Ta", "Ta", "Ta", "Ta", "N", "N", "Ta", "Ta", "Ta", "Ta", "Ta", "Ta", "N", "N", "N", "N", "Ta", "Ta", "Ta", "Ta", "Ta", "Ta", "N", "N", "Ta", "Ta", "Ta", "Ta", "Ta", "Ta", "N", "N", "N", "N", "Ta", "Ta", "Ta", "Ta", "Ta", "Ta", "N", "N", "Ta", "Ta", "Ta", "Ta", "Ta", "Ta", "Ta", "Ta", "Ta", "Ta", "Ta", "Ta", "Ta", "Ta", "Ta", "Ta", "Ta", "Ta", "Ta", "Ta", "Ta", "Ta", "Ta", "Ta", "Ta", "Ta", "Ta", "Ta", "Ta", "Ta", "Ta", "Ta", "Ta", "Ta", "Ta", "Ta", "Ta", "Ta", "Ta", "Ta", "Ta", "Ta", "Ta", "Ta", "Ta", "Ta", "Ta", "Ta", "Ta", "Ta", "Ta", "Ta"], "positions_angstrom": [[-1.089, 12.393, 13.493], [0.497, 5.5, 13.519], [4.006, 10.191, 13.625], [5.843, 3.19, 13.58], [2.516, 7.659, 13.557], [3.65, 0.811, 13.584], [4.011, 12.321, 13.489], [5.636, 5.345, 13.405], [0.419, 7.628, 13.503], [1.624, 0.44, 13.439], [0.253, 9.781, 13.364], [1.375, 2.666, 13.345], [1.876, 12.271, 13.331], [3.591, 5.039, 13.307], [5.513, 7.525, 13.31], [6.74, 0.282, 13.307], [3.934, 8.597, 12.269], [5.271, 1.542, 12.347], [2.405, 9.852, 11.272], [3.807, 2.755, 11.31], [4.272, 12.188, 11.274], [5.753, 5.142, 11.25], [0.508, 7.506, 11.281], [1.852, 0.412, 11.269], [0.282, 9.64, 11.154], [1.68, 2.562, 11.17], [2.149, 11.993, 11.165], [3.621, 4.896, 11.145], [1.95, 14.144, 10.94], [3.434, 7.04, 10.934], [-1.856, 9.433, 10.967], [-0.471, 2.35, 10.96], [0.051, 11.752, 10.922], [1.505, 4.677, 10.944], [-1.427, 12.959, 9.959], [0.03, 5.9, 9.96], [5.746, 7.113, 8.975], [7.17, 0.038, 8.975], [0.46, 9.472, 8.974], [1.884, 2.397, 8.974], [2.39, 11.829, 8.974], [3.814, 4.754, 8.974], [2.184, 13.968, 8.788], [3.608, 6.893, 8.788], [-1.678, 9.251, 8.788], [-0.253, 2.177, 8.788], [-1.838, 11.378, 8.619], [-0.414, 4.303, 8.619], [0.067, 13.706, 8.619], [1.492, 6.631, 8.619], [3.411, 9.024, 8.574], [4.836, 1.95, 8.574], [1.892, 10.266, 7.622], [3.317, 3.191, 7.622], [0.38, 11.506, 6.736], [1.805, 4.431, 6.736], [2.372, 13.814, 6.606], [3.796, 6.739, 6.606], [-1.487, 9.098, 6.606], [-0.062, 2.023, 6.606], [-1.685, 11.241, 6.297], [-0.261, 4.166, 6.297], [0.232, 13.583, 6.298], [1.656, 6.509, 6.298], [1.37, 8.58, 6.499], [2.795, 1.505, 6.499], [3.445, 11.113, 6.504], [4.869, 4.039, 6.504], [-1.95, 13.413, 6.347], [-0.525, 6.339, 6.347], [5.266, 7.505, 5.5], [6.69, 0.43, 5.5], [4.269, 15.493, 15.906], [6.778, 16.386, 16.001], [4.472, 18.455, 15.989], [9.127, 17.488, 16.035], [6.895, 19.642, 15.871], [4.819, 21.83, 15.718], [2.957, 24.072, 15.748], [2.25, 20.579, 15.792], [7.549, 22.939, 15.952], [5.578, 25.155, 15.827], [3.683, 27.486, 15.982], [8.248, 26.338, 15.727], [9.09, 14.296, 15.93], [3.932, 13.692, 18.196], [6.486, 14.762, 18.273], [4.358, 16.967, 18.266], [9.033, 15.872, 18.283], [6.894, 18.068, 18.246], [4.769, 20.266, 18.203], [2.672, 22.396, 18.133], [9.434, 19.196, 18.228], [7.312, 21.334, 18.202], [5.226, 23.516, 18.136], [3.181, 25.676, 18.158], [7.84, 24.592, 18.172], [5.762, 26.723, 18.2], [4.121, 15.335, 20.51], [6.677, 16.423, 20.51], [4.574, 18.6, 20.51], [9.234, 17.511, 20.51], [7.13, 19.688, 20.51], [5.026, 21.865, 20.51], [2.923, 24.042, 20.51], [2.47, 20.777, 20.51], [7.583, 22.954, 20.51], [5.479, 25.13, 20.51], [3.376, 27.307, 20.51], [8.036, 26.219, 20.51], [8.781, 14.246, 20.51], [3.894, 13.702, 22.84], [6.451, 14.79, 22.84], [4.347, 16.967, 22.84], [9.007, 15.879, 22.84], [6.904, 18.056, 22.84], [4.8, 20.232, 22.84], [2.696, 22.409, 22.84], [9.46, 19.144, 22.84], [7.356, 21.321, 22.84], [5.253, 23.498, 22.84], [3.149, 25.675, 22.84], [7.809, 24.586, 22.84], [5.706, 26.763, 22.84]]}, "run_times": ["search of a film's placings with PET-MAD (124 atoms): 91 s on 16 vCPUs (AMD EPYC).", "r²SCAN+rVV10 relaxation of a slab, 5 runs (52 to 124 atoms): 30 to 415 s each on 16 vCPUs (AMD EPYC)."]}